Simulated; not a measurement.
{"formula": "BaSrMgSbAs", "space_group": "Cmc2_1", "property": "band gap under pressure", "method": {"name": "r²SCAN+rVV10, from cells of slightly less and more volume with the shape and atoms relaxed, at 0 K", "program": "dft", "known_error": "In our tests of r²SCAN on nine mostly stiff crystals without moments, the gap's dE/d ln V was on average 1.0 eV from the measured one and its dE/dP 7 meV per GPa, though a soft crystal's error per GPa can be many times that."}, "notes": ["The slopes leave out spin–orbit coupling, which can change them.", "The remaining notes are on the crystal's structure and ground state.", "Without spin–orbit coupling, a narrow gap in r²SCAN+rVV10 of a compound of Sb, Te, Hg or Tl can be too wide as well as too narrow."], "values": {"gap_slope_with_pressure_meV_per_GPa": null, "gap_slope_with_log_volume_eV": null, "least_direct_gap_slope_with_log_volume_eV": -2.44, "hydrostatic_bulk_modulus_GPa": 36.9}, "structure": {"cell": {"a": 4.587, "b": 16.967, "c": 8.522}, "sites": [["Ba", "4a", 0, 0.0499, 0], ["Sr", "4a", 0, 0.2108, 0.3582], ["Mg", "4a", 0, 0.4008, 0.1473], ["Sb", "4a", 0, 0.4358, 0.8065], ["As", "4a", 0, 0.1755, 0.7173]], "relaxed_in": "r²SCAN+rVV10", "starting_structure": "a calculated one from the Open Quantum Materials Database"}, "ground_state": {"method": "r²SCAN+rVV10", "program": "dft", "energy_above_hull_meV_per_atom": 50, "band_gap_eV": 1.04, "band_gap_with_spin_orbit_eV": 0.98, "magnetic_order": "none"}, "notes_on_the_results": {"notes": ["With 2% less and more volume (steps of 0.02 in ln V), and the shape and atoms relaxed, the pressure changes by +0.77 and −0.71 GPa, which is a bulk modulus of 36.9 GPa. Each 1% of volume changes a by 0.30%, b by 0.46% and c by 0.24%.", "The r²SCAN+rVV10 gap changes by −20 meV when squeezed and by −28 meV when stretched. Those make no single slope, as the bottom of the conduction bands moves to another k-point when stretched. The squeezed side alone gives a dE/d ln V of 1.01 eV and the stretched side −1.42, and neither counts as a result.", "The least direct gap changes by +49 meV when squeezed and by −49 meV when stretched, so its dE/d ln V is −2.44 eV and its dE/dP is 66.3 meV per GPa."]}, "run_times": {"this_property": ["r²SCAN+rVV10 relaxation in a fixed cell, 6 runs (10 atoms, 144 k-points): from 14 s (1 step) to 30 s (5 steps) on 16 vCPUs (AMD EPYC), summing to 2.2 min.", "r²SCAN+rVV10 single point with band energies, 3 runs (10 atoms, bands at 33 k-points): from 21 s to 23 s (both of those: 45 k-points) on 4 vCPUs (AMD EPYC), summing to 65 s.", "Together these used 39 vCPU-minutes."]}}